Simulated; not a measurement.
{"formula": "Ru2As3P", "space_group": "Pm", "property": "Raman spectrum", "method": {"name": "harmonic modes at Γ, from force constants, Born charges and Raman tensors by perturbation theory in r²SCAN, with Placzek's formula for a powder's areas at 532 nm and 300 K, off resonance", "program": "The DFT code, with our own scripts for the modes, their symmetries and their areas", "known_error": "In our tests on 40 insulators, half of 110 measured Raman lines were met within 1.4%, and nine in ten within 7%; the line of largest area was the one that is measured strongest in 8 of 10 crystals (whose spectra we took from memory), and no efficiency was set against a measured one."}, "notes": ["Strongest means of largest area. Widths aren't calculated, and a narrow line may stand taller.", "Only a few kinds of bond are examined in naming a mode's motion, so it may also stretch others.", "Stability away from Γ wasn't calculated."], "caution": "Some of these results are doubtful; see the notes after them.", "values": {"lines_allowed_by_symmetry": 15, "strongest_line_cm-1": 210, "strongest_line_percent_of_area": 23, "strongest_line_efficiency_1e-9_per_cm_per_sr": 2500, "total_efficiency_1e-9_per_cm_per_sr": 11000, "lines": [{"frequency_cm-1": 136, "symmetry": "A″", "area_percent_of_strongest": 9, "kinetic_energy_and_motion": "As 97%"}, {"frequency_cm-1": 157, "symmetry": "A″", "area_percent_of_strongest": 58, "kinetic_energy_and_motion": "As 99%"}, {"frequency_cm-1": 166, "symmetry": "A′", "area_percent_of_strongest": 3, "kinetic_energy_and_motion": "As 67%, Ru 27%"}, {"frequency_cm-1": 176, "symmetry": "A″", "area_percent_of_strongest": 6, "kinetic_energy_and_motion": "Ru 71%, As 25%"}, {"frequency_cm-1": 190, "symmetry": "A′", "area_percent_of_strongest": 8, "kinetic_energy_and_motion": "As 60%, Ru 37%"}, {"frequency_cm-1": 200, "symmetry": "A″", "area_percent_of_strongest": 22, "kinetic_energy_and_motion": "Ru 65%, As 28%"}, {"frequency_cm-1": 210, "symmetry": "A′", "area_percent_of_strongest": 100, "kinetic_energy_and_motion": "Ru 61%, As 37%"}, {"frequency_cm-1": 233, "symmetry": "A′", "area_percent_of_strongest": 8, "kinetic_energy_and_motion": "Ru 84%, As 16%"}, {"frequency_cm-1": 250, "symmetry": "A′", "area_percent_of_strongest": 85, "kinetic_energy_and_motion": "As 67%, Ru 33%"}, {"frequency_cm-1": 262, "symmetry": "A″", "area_percent_of_strongest": 35, "kinetic_energy_and_motion": "P 81%, Ru 17%; stretches Ru–P"}, {"frequency_cm-1": 279, "symmetry": "A′", "area_percent_of_strongest": 30, "kinetic_energy_and_motion": "As 93%"}, {"frequency_cm-1": 285, "symmetry": "A′", "area_percent_of_strongest": 24, "kinetic_energy_and_motion": "As 89%"}, {"frequency_cm-1": 292, "symmetry": "A′", "area_percent_of_strongest": 8, "kinetic_energy_and_motion": "Ru 51%, As 48%"}, {"frequency_cm-1": 360, "symmetry": "A′", "area_percent_of_strongest": 32, "kinetic_energy_and_motion": "P 82%; stretches As–P"}, {"frequency_cm-1": 413, "symmetry": "A′", "area_percent_of_strongest": 11, "kinetic_energy_and_motion": "P 85%; stretches Ru–P"}], "optical_modes_by_where_symmetry_allows_them": {"Raman and infrared": "10A′ + 5A″"}, "mean_electronic_permittivity": 19.3}, "structure": {"cell": {"a": 5.358, "b": 2.974, "c": 6.131, "beta": 90.84}, "sites": [["Ru", "1a", 0, 0, 0], ["Ru", "1b", 0.482, 0.5, 0.4851], ["As", "1a", 0.1577, 0, 0.6285], ["As", "1a", 0.8163, 0, 0.3608], ["As", "1b", 0.6494, 0.5, 0.8681], ["P", "1b", 0.3142, 0.5, 0.1279]], "relaxed_in": "r²SCAN", "starting_structure": "a calculated one from the Open Quantum Materials Database"}, "ground_state": {"method": "r²SCAN", "program": "dft", "energy_above_hull_meV_per_atom": 12, "magnetic_order": "none"}, "notes_on_the_results": {"notes": ["The line at 250 cm⁻¹ is 85% as strong as the strongest, so a small error could make them change places.", "In the vibration at 210 cm⁻¹, with the largest move of an atom taken as 0.1 Å, the first-order changes of length include +0.04 to +0.12 Å for Ru–P (2.36 to 2.37 Å long), +0.06 Å for As–P (2.42 Å long) and −0.17 to +0.01 Å for Ru–As (2.43 to 2.52 Å long, and changing most at 2.50).", "For the three strongest lines, the sites with at least 15% of the kinetic energy are: Ru2 (43%), As3 (36%) and Ru1 (17%) in the A′ line at 210 cm⁻¹; As3 (53%) and Ru1 (30%) in the A′ line at 250 cm⁻¹; As1 (59%) and As2 (40%) in the A″ line at 157 cm⁻¹. An element's sites are numbered in the structure's order.", "With a least direct gap of only 0.97 eV in r²SCAN, the Raman strengths are rough, and in our test a gap of 1.2 eV gave ZnO the wrong strongest line. They grow fast as a gap narrows, so any error in the gap shows in them, and a laser of 2.33 eV that is near the real gap, or above it, gives other strengths, by resonance.", "Polar modes are given at their transverse frequencies, with only the Raman area that is scattered within about 15 cm⁻¹ of those. Their longitudinal and oblique waves scatter at other frequencies, up to 427 cm⁻¹, and are left out of the lines, the total and the shares.", "The remaining notes are on the crystal's structure and ground state.", "In r²SCAN, a gap as narrow as this crystal's is often half the real one, or less."]}, "run_times": {"this_property": ["r²SCAN DFPT Γ-point phonons, permittivity and Born charges with their ground state (6 atoms, 216 k-points, 900-point k-mesh for the density and further k-points of its own for the field's response): 78 s on 16 vCPUs (AMD EPYC).", "r²SCAN DFPT Raman tensors and χ⁽²⁾ with their ground state (6 atoms, 160 k-points, 1,620-point k-mesh for the density and further k-points of its own for the field's response): 5.4 min on 16 vCPUs (AMD EPYC).", "Together these used 1.8 vCPU-hours."]}}